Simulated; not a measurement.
{"formula": "RbMgVCl6", "space_group": "C2", "property": "refractive index and optical absorption", "method": {"name": "r²SCAN+U+rVV10 by independent particles, moved to HSE06's gap, without excitons, local fields, phonons or spin–orbit coupling", "program": "dft", "known_error": "We have no test on magnets, and in our tests on 54 other crystals with direct gaps over 1.2 eV, it missed the refractive index measured below the gap by 3% on average."}, "notes": ["In a magnet one shift for all transitions is crude, and those within an ion's own shell, which colour many such crystals, are missing.", "The onsets share the error of HSE06's gap. In our tests on 44 magnetic insulators of 3d metals, HSE06 missed the measured gap, mostly an edge of absorption, by 0.7 eV on average, and was usually too wide.", "Coordinates of k are in the reciprocal axes of the conventional cell.", "The remaining notes are on the crystal's structure and ground state.", "The crystal's structure is within 0.1 Å of space group P312.", "In our tests on five chlorides and bromides, the gap in r²SCAN with a U was up to 1.5 eV too narrow.", "r²SCAN+U+rVV10 can choose the wrong magnetic order, or give one to a crystal that really has none.", "With a U, an order of the d orbitals can distort a crystal far more than it really does."], "caution": "Some of these results are doubtful; see the notes after them.", "values": {"refractive_index_at_long_wavelengths": 1.68, "electronic_permittivity": 2.82, "refractive_index_at_589_nm": 1.71, "refractive_index_at_589_nm_by_polarisation": {"at 23° from c": 1.7, "at 23° from a": 1.72, "along b": 1.72}, "birefringence_at_long_wavelengths": 0.016, "birefringence_at_589_nm": 0.021, "abbe_number": 29, "onset_of_direct_absorption_at_1_per_μm_eV": 3.09, "onset_above_band_gap_eV": 0.08, "onset_of_direct_absorption_at_10_per_μm_eV": 4.61, "direct_absorption_at_589_nm_per_μm": 0, "efficiency_of_an_ideal_solar_cell_0.5_μm_thick_by_direct_absorption_percent": 1.3}, "structure": {"cell": {"a": 6.334, "b": 10.97, "c": 7.238, "beta": 90.32}, "sites": [["Rb", "2a", 0, 0, 0], ["Mg", "2b", 0, 0.3332, 0.5], ["V", "2b", 0, 0.6675, 0.5], ["Cl", "4c", 0.1258, 0.5052, 0.6944], ["Cl", "4c", 0.1759, 0.8119, 0.6921], ["Cl", "4c", 0.1914, 0.1805, 0.6909]], "relaxed_in": "r²SCAN+U+rVV10 (U = 1 eV on V)", "starting_structure": "a calculated one from the Alexandria database"}, "ground_state": {"method": "r²SCAN+U+rVV10", "program": "dft", "energy_above_hull_meV_per_atom": 23, "magnetic_order": "ferromagnetic", "kind_of_order_is_decided_in_this_method": false}, "notes_on_the_results": {"notes": ["Every transition is moved up by 1.44 eV, which makes the least direct gap 3.01 eV, as in HSE06. That is also its band gap.", "The transition across r²SCAN+U+rVV10's least direct gap, at the zone-boundary point k = (0, 1, 0), is forbidden or nearly so: its Kane energy 2|p|²/m is under 0.01 eV. No transition at that point up to 3.0 eV higher has a mean Kane energy of 1 eV.", "Some polarisation reaches 1 per μm at 3.06 eV, but from 3.23 to 4.04 eV none does, and only at 4.16 eV do they all. The first polarisation lies at 4° from a and the last along b, 90° apart. In between, the strongest absorption falls back to 0.00 per μm, at 3.56 eV.", "Up to 10 eV, the mean ε₂, smoothed by 0.1 eV, has peaks of 0.51 at 4.3 eV, 0.72 at 4.7 eV, 2.5 at 7.3 eV and 1.6 at 8.2 eV.", "Sunlight (AM1.5G) offers 1.8 mA/cm² above the band gap of 3.01 eV, of which a film 500 nm thick on a mirror, with no reflection at its front, absorbs 0.5. With only the radiative loss of a perfect absorber with that gap, a film's efficiency would be 1.3%.", "A weaker band lies below the main absorption, and the onset at 1 per μm may be either's.", "The remaining notes are on the crystal's structure and ground state.", "The crystal's relaxation began in space group P312 with 9 atoms in the primitive cell, and didn't keep that symmetry.", "The magnetic order is undecided, since the lowest states are too close to rank with confidence.", "The gap depends on the order: in r²SCAN+U+rVV10 and on the same k-points, another state, with opposed spins and no net moment, has a gap that is 0.09 eV wider."]}, "run_times": {"this_property": ["HSE06 single point with band energies (9 atoms, 32 k-points, bands at 3 k-points, spin-polarised): 25 s on 16 vCPUs (AMD EPYC).", "r²SCAN+U+rVV10 single point with independent-particle optics (9 atoms, 144 k-points, 36-point k-mesh for the optics, 89 bands, k·p interpolation between the k-points, spin-polarised): 32 s on 16 vCPUs (AMD EPYC).", "r²SCAN+U+rVV10 single point with independent-particle optics (9 atoms, 144 k-points, 1 k-point for the optics, 22 empty bands, spin-polarised): 33 s on 16 vCPUs (AMD EPYC).", "Together these used 24 vCPU-minutes."]}}